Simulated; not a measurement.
{"formula": "Nb2S2IBr", "space_group": "Imm2", "property": "electric field gradients and quadrupole couplings", "method": {"name": "r²SCAN+rVV10", "program": "dft", "known_error": "In our tests on 74 crystals, 83 quadrupole couplings of various elements lay typically 10% from the measured ones, and within 25% four times in five, though small ones can be far off."}, "notes": ["The gradients are for atoms at rest. Vzz is the tensor's principal value of largest size. A coupling is the size of eQVzz/h, for the isotope's tabulated quadrupole moment Q (Stone, IAEA, INDC(NDS)-0833, 2021). A site's number counts its element's sites in the structure's order.", "Spin–orbit coupling is left out, which can move the gradients at and beside I. In our tests it moved some heavy elements' by next to nothing, and Bi's in Bi₂Se₃ by over half."], "caution": "Some of these results are doubtful; see the notes after them.", "structure": {"cell": {"a": 7.543, "b": 7.368, "c": 10.301}, "sites": [["Nb", "4c", 0.2144, 0, 0], ["Nb", "4d", 0, 0.1851, 0.1909], ["S", "4c", 0.2641, 0, 0.2286], ["S", "4d", 0, 0.234, 0.9589], ["I", "4c", 0.2529, 0, 0.7105], ["Br", "4d", 0, 0.2588, 0.465]], "relaxed_in": "r²SCAN+rVV10", "starting_structure": "a calculated one, made by putting other elements into a structure from the Materials Project or the Crystallography Open Database and relaxing it with the learned potential PET-OMat"}, "values": {"sites": {"Nb1": {"Vzz_1e21_V_per_m2": -9.5, "asymmetry": 0.79, "isotope": "93Nb", "quadrupole_coupling_size_MHz": 73.5, "highest_NQR_line_MHz": 11.6}, "Nb2": {"Vzz_1e21_V_per_m2": 5.79, "asymmetry": 0.99, "isotope": "93Nb", "quadrupole_coupling_size_MHz": 44.8, "highest_NQR_line_MHz": 6.84}, "S1": {"Vzz_1e21_V_per_m2": -3.11, "asymmetry": 0.14, "isotope": "33S", "quadrupole_coupling_size_MHz": 5.22, "highest_NQR_line_MHz": 2.62}, "S2": {"Vzz_1e21_V_per_m2": 1.15, "asymmetry": 0.77, "isotope": "33S", "quadrupole_coupling_size_MHz": 1.94, "highest_NQR_line_MHz": 1.06}, "I": {"Vzz_1e21_V_per_m2": -17.0, "asymmetry": 0.15, "isotope": "127I", "quadrupole_coupling_size_MHz": 283, "highest_NQR_line_MHz": 84.6}, "Br": {"Vzz_1e21_V_per_m2": -12.8, "asymmetry": 0.06, "Vzz_axis": "at 69° to its shortest bond (to Nb)", "isotope": "79Br", "quadrupole_coupling_size_MHz": 95.6, "highest_NQR_line_MHz": 47.8}}}, "ground_state": {"method": "r²SCAN+rVV10", "program": "dft", "energy_above_hull_meV_per_atom": 17, "magnetic_order": "none"}, "notes_on_the_results": {"notes": ["Among the atoms of Br, Vzz lies along 2 different directions.", "By Löwdin's projections, Br's p orbital along the axis of Vzz holds 1.85 electrons, and the two across it 1.75 each on average. These counts move charge from anions to cations, so they compare only between sites with like neighbours, and to about 0.03 electron. In our tests an imbalance of under 0.2 electron followed the gradient poorly.", "Where the asymmetry is near 1, Vzz's sign and axis say little.", "The remaining notes are on the crystal's structure and ground state.", "In r²SCAN+rVV10, a gap as narrow as this crystal's is often half the real one, or less."]}, "run_times": {"this_property": ["r²SCAN+rVV10 single point with electric field gradients (12 atoms, 5×5×5 k-mesh): 19 s on 4 vCPUs (AMD EPYC).", "r²SCAN+rVV10 single point (12 atoms, 5×5×5 k-mesh): 23 s on 4 vCPUs (AMD EPYC).", "Together these used 2.8 vCPU-minutes."]}}